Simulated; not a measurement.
{"formula": "Ge3N4", "space_group": "P31c", "property": "point defect", "of": {"defect": "Ga on Ge's site", "site": ["Ge", "6c", 0.0859, 0.8326, 0.2963]}, "method": {"name": "HSE06 supercell at one k-point, with the atoms held where r²SCAN left them after a search in PBEsol, and corrected for its size", "program": "VASP 6.6.1, with our DFT code for the band gap and the permittivities, and pydefect 0.10.1 for the correction", "known_error": "Only two deep acceptors' levels were checked, which were 0.06 and 0.13 eV deeper than measured; it binds localised holes less deeply than our study in r²SCAN, by up to 2 eV in the widest gaps."}, "notes": ["Only the nearest neighbours are listed, so longer bonds may be left out.", "The remaining notes are on the crystal's structure and ground state.", "The gap in r²SCAN is typically 20 to 30% too narrow, by our tests."], "caution": "Some of these results are doubtful; see the notes after them.", "values": {"host_band_gap_eV": 3.8, "stable_charges": [0, -1], "further_charges_may_be_stable": true, "transition_levels": [{"charges": "0/-1", "above_valence_band_eV": 0.8, "below_conduction_band_eV": 3.0}]}, "structure": {"cell": {"a": 8.215, "c": 5.94}, "sites": [["Ge", "6c", 0.0823, 0.5115, 0], ["Ge", "6c", 0.0859, 0.8326, 0.2963], ["N", "2a", 0, 0, 0.2972], ["N", "2b", "1/3", "2/3", 0.9391], ["N", "6c", 0.0032, 0.6835, 0.0428], ["N", "6c", 0.0447, 0.3884, 0.2722]], "relaxed_in": "r²SCAN", "starting_structure": "a calculated one from the Materials Project"}, "ground_state": {"method": "r²SCAN", "program": "our DFT code", "energy_above_hull_meV_per_atom": 0, "magnetic_order": "none"}, "notes_on_the_results": {"notes": ["Charges from +1 to −1 were calculated, in a supercell of 84 atoms whose images lie 10.1 Å apart. There, at one mean-value k-point, away from Γ, VASP relaxed ten defect structures with PBEsol, and then, with r²SCAN, the best at each charge that the defect held. A relaxation stops, often at its first step in the second functional, once it is predicted to gain under 4 meV more in the first or 8 meV in the second, and that gain is counted. One that runs out of steps may have up to 50 meV left. The size correction (after Kumagai and Oba) uses a static permittivity of 9.1 to 9.2 by axis. Of two sites it is on the one that is lowest at a charge of −1, by 0.06 eV in PBEsol. Its other charges were started only there, and on another site its levels may differ.", "VASP then ran HSE06 on four of the defect's structures and on the perfect cell, with the atoms held. Those are the states that were stable in r²SCAN or might become so, and the hybrid hasn't tested any other charge. The valence-band top is the perfect cell's highest level, moved by r²SCAN's step from its k-point to the true top, and the gap of 3.8 eV is HSE06's by our DFT code.", "As the Fermi level rises through the gap, the defect's charge goes from 0 to −1. (0/−1) lies 0.80 eV above the valence-band top and 3.00 eV below the conduction-band bottom. No positive state was found to be stable in the gap (but no starting structure put a second hole into the first one's distortion).", "Counting from the valence-band top, the study from r²SCAN's energies, in the same gap, has (0/−1) at 0.97 eV. That study's energy at a charge of 0 isn't plain r²SCAN's, whose self-interaction tends to spread a carrier. The trapped hole's energy is taken from its orbital, as calculated in the same structure without that carrier.", "At a charge of −1, it has 4 N at 1.88 to 1.91 Å, where Ge had 4 N at 1.84 Å. At a charge of 0, with one unpaired electron and 57% of the atoms' spin on one N, it has 4 N at 1.86 to 1.94 Å, where Ge had 4 N at 1.84 Å.", "With self-interaction taken out, the study in r²SCAN traps a hole 0.97 eV from the valence-band top, at a charge of 0. Methods can differ by half an eV or more on such a carrier, even on one structure.", "HSE06 often makes so wide a gap too narrow, by a few tenths of an eV or, in the widest, by over 2 eV, so levels may lie further from one edge or both than is given, and one just inside the true gap may be missed."]}, "run_times": {"this_property": ["Our DFT code, r²SCAN single point (28 atoms, 36 k-points): 20 s on 4 vCPUs (AMD EPYC).", "Our DFT code, HSE06 single point with band energies (28 atoms, 36 k-points, bands at 1 k-point): 1.8 min on 16 vCPUs (AMD EPYC).", "Our DFT code, r²SCAN single point with band energies (28 atoms, 80 k-points, bands at 4 k-points): 23 s on 4 vCPUs (AMD EPYC).", "Our DFT code, r²SCAN DFPT Γ-point phonons, permittivity and Born charges with their ground state (28 atoms, 80 k-points, further k-points of its own for the field's response): 2.8 min on 16 vCPUs (AMD EPYC).", "pydefect, finite-size charge corrections, 15 runs: 2 to 4 s each on 4 vCPUs (AMD EPYC), summing to 46 s.", "Its runs, timed or not, include those on the perfect crystal, and the semilocal search for the defect's structures."]}}